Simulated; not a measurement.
{"property": "how strain changes a hop's barrier", "host": "silicon", "formula": "Si", "defect": "Ga on a site of Si paired with a vacancy of Si", "symbol": "Ga_Si–v_Si", "method": "Plane-wave PAW DFT, in a supercell of 256 sites with one k-point away from Γ, Gaussian smearing of 0.01 eV and no symmetry, at 0 K and without vibrations, dispersion or spin–orbit coupling. The starts are the lowest form and the highest saddle of the lowest path for long-range travel that a search with elastic bands had found in r²SCAN, without strain and with an older build. That path keeps the vacancy within 4.6 Å of the guest. r²SCAN relaxed the atoms to 0.005 eV/Å without strain, and to 0.01 at each strain of the series. The saddle, to twice those forces, came from a minimum-mode search that tested its curvature and order once but not its ends, and was mostly followed by relaxations across that mode and our own Newton steps along it. HSE06 and PBEsol each moved the atoms again, without strain. Each method has its own lattice and elastic constants, and its cutoff's middle is 450 eV in r²SCAN, 390 eV in HSE06 and 390 eV in PBEsol. Each relaxed cell was searched for lower electronic states, with an open shell's net spin held. A strained one starts from the unstrained structure and magnetic order, so another form may come lower under strain. Dipoles come from the stress less the perfect supercell's, averaged over the defect's own symmetry.", "known_error": "This kind missed its check against measurements. The main methods missed five measured migration volumes, all small, by 93% of their mean size on average. Only one was in a host with a gap, germanium, where r²SCAN has the right sign but over twice the size. No saddle's anisotropy was checked. A migration volume can depend on the supercell's size, mostly in oxides and Ge. In r²SCAN a larger supercell changed 13 of 77 migration volumes by over 10% and 0.5 Å³, with a median of 19% among those. Ten of them were among the 32 in oxides, and two among the five in Ge.", "definitions": "Strain and stress are positive in tension. The conventional cell's a lies along x and its b in the plane of x and y, and tensors are listed as xx, yy, zz, yz, xz and xy. The elastic dipole is minus the formation energy's slope in the strain, with the atoms' chemical potentials fixed. The relaxation volume is that energy's slope in the pressure, where 1 Å³ is 6.24 meV/GPa. It's the crystal's change of volume at a fixed number of sites. An atom's listed neighbours are only its nearest, and may leave out bonds that are over about a tenth longer. So these volumes and the series leave out the new site that a vacancy's atom may take elsewhere, which its formation volume and enthalpy would include. The barrier is the saddle's energy over the lowest form's, which needn't lie beside it, and leaves out the defect's formation. The migration dipole is the saddle's less the mean over the lowest form's orientations, and a positive migration volume means that pressure raises the barrier. Under biaxial strain the crystal is a film on the named plane with a free face, and under uniaxial stress a bar along the named direction with free sides, both by linear elasticity. Slopes are for the printed orientation under each equivalent plane or direction. The series takes at each sign the one that lowers the energy most, as if the defect could turn, and does so for the form and the saddle separately, so it gives the easiest copy of this hop, which needn't be enough for long-range travel. The barrier's slopes hold only while a strain splits the lowest form's orientations by less than kT.", "notes": ["This charge needn't be the stable one at a given Fermi level."], "host_crystal": {"space_group": "Fd-3m", "a_b_c_Å": {"r²SCAN": [5.444, 5.444, 5.444], "HSE06": [5.439, 5.439, 5.439], "PBEsol": [5.432, 5.432, 5.432]}, "volume_per_atom_Å3": {"r²SCAN": 20.17, "HSE06": 20.11, "PBEsol": 20.04}, "bulk_modulus_GPa": {"r²SCAN": 97, "HSE06": 98, "PBEsol": 94}, "elastic_constants_in_r²SCAN_GPa": {"C11": 168, "C12": 61, "C44": 81}, "band_gap_eV": {"r²SCAN": 0.77, "HSE06": 1.14, "PBEsol": 0.47}, "gap_under_pressure_meV_per_GPa": {"r²SCAN": -17.7, "HSE06": -17.8, "PBEsol": -18.8}}, "lowest_form": {"charge": 0, "net_spin_μB": 1, "structure_in_r²SCAN": {"point_group_within_0.04_Å": "m", "in_words": "One Ga has 3 Si at 2.37 Å, and lies 0.22 Å from a site of Si, which in the perfect crystal has 4 neighbours at a mean 2.36 Å. A site of Si, which in the perfect crystal has 4 neighbours at a mean 2.36 Å, is empty, with 2 Si at 2.11 Å, 1 Si at 2.36 Å and 1 Ga at 2.58 Å from its middle. The largest moments, in μB, are 0.44 on Si.", "nearest_atoms_Å": ["Ga 0.74 0.74 0.74", "Si 0.43 -2.07 -1.89", "Si -1.89 -2.07 0.43", "Si 2.00 -0.83 2.00", "Si -2.10 0.64 -2.10", "Si -0.82 2.01 1.99", "Si 1.99 2.01 -0.82"]}, "Bader_charges_and_volumes_in_r²SCAN": "Ga +0.20 e and 22.1 Å³", "elastic_dipole_eV": {"r²SCAN": [-6.1, -0.7, -6.1, -2.3, 4.2, -2.3], "HSE06": [-7.2, -0.6, -7.2, -2.3, 5.3, -2.3], "PBEsol": [-10.0, -4.9, -10.0, -2.2, 3.7, -2.2]}, "relaxation_volume_Å3": {"r²SCAN": -7.1, "HSE06": -8.2, "PBEsol": -14.2}}, "saddle": {"charge": 0, "net_spin_μB": 1, "structure_in_r²SCAN": {"point_group_within_0.04_Å": "1", "in_words": "One Ga has 4 Si at 2.36 to 2.41 Å, and lies on a site of Si, which in the perfect crystal has 4 neighbours at a mean 2.36 Å. One Si lies between the sites, with 5 Si at 2.56 to 2.80 Å and 1 Si at 3.04 Å. A site of Si, which in the perfect crystal has 4 neighbours at a mean 2.36 Å, is empty, with 3 Si at 2.15 to 2.22 Å from its middle. A site of Si, which in the perfect crystal has 4 neighbours at a mean 2.36 Å, is empty, with 3 Si at 2.15 to 2.26 Å from its middle. The largest moments, in μB, are 0.29 on Si.", "nearest_atoms_Å": ["Si -0.61 0.76 -0.21", "Ga 1.56 -2.52 0.50", "Si -2.31 1.56 1.74", "Si -1.18 2.72 -1.99", "Si 1.40 0.17 -2.02", "Si -2.33 -1.00 -0.89", "Si 0.23 -1.00 1.79", "Si 1.48 2.83 0.56", "Si 2.93 -1.14 -0.82", "Si 0.18 -3.90 -0.86", "Si 2.92 -3.89 1.94"]}, "Bader_charges_and_volumes_in_r²SCAN": "Ga +0.16 e and 18.7 Å³; Si -0.01 e and 21.8 Å³", "elastic_dipole_eV": {"r²SCAN": [-13.2, -11.8, -11.0, 6.7, 6.5, -0.2], "HSE06": [-12.0, -10.8, -10.8, 6.8, 7.7, 1.3], "PBEsol": [-14.9, -14.6, -10.5, 4.8, 4.0, -1.3]}, "relaxation_volume_Å3": {"r²SCAN": -19.9, "HSE06": -18.4, "PBEsol": -22.8}}, "hop": {"largest_moves_between_its_ends": "Si by (-1.5, -1.4, 1.5) Å", "barrier_eV": {"r²SCAN": 1.34, "HSE06": 1.53, "PBEsol": 0.94}, "migration_dipole_eV": {"r²SCAN": [-8.9, -7.5, -6.7, 6.7, 6.5, -0.2], "HSE06": [-7.0, -5.8, -5.8, 6.8, 7.7, 1.3], "PBEsol": [-6.6, -6.3, -2.2, 4.8, 4.0, -1.3]}, "migration_volume_Å3": {"r²SCAN": -12.8, "HSE06": -10.1, "PBEsol": -8.6}, "slopes_of_the_barrier": {"meV_per_%_of_biaxial_strain": {"(0 0 1)": {"r²SCAN": 115, "HSE06": 85, "PBEsol": 111}, "(0 1 0)": {"r²SCAN": 101, "HSE06": 85, "PBEsol": 39}, "(1 0 0)": {"r²SCAN": 78, "HSE06": 64, "PBEsol": 32}}, "meV_per_%_of_strain_under_uniaxial_stress": {"[1 1 0]": {"r²SCAN": 56, "HSE06": 26, "PBEsol": 66}, "[1 -1 0]": {"r²SCAN": 52, "HSE06": 53, "PBEsol": 37}, "[1 0 -1]": {"r²SCAN": 117, "HSE06": 122, "PBEsol": 60}, "[0 1 1]": {"r²SCAN": -34, "HSE06": -43, "PBEsol": -36}, "[1 0 1]": {"r²SCAN": -22, "HSE06": -42, "PBEsol": -25}, "[0 1 -1]": {"r²SCAN": 107, "HSE06": 103, "PBEsol": 66}}}, "classical_rates_with_an_assumed_prefactor_of_1e13_per_s": {"at_400_°C": {"log10_of_hops_per_s": {"r²SCAN": 3.0, "HSE06": 1.6, "PBEsol": 6.0}, "factor_at_1_GPa_of_pressure": {"r²SCAN": 4.0, "HSE06": 3.0, "PBEsol": 2.5}, "range_of_the_methods_in_decades": 4.4}, "at_1000_°C": {"log10_of_hops_per_s": {"r²SCAN": 7.7, "HSE06": 7.0, "PBEsol": 9.3}, "factor_at_1_GPa_of_pressure": {"r²SCAN": 2.1, "HSE06": 1.8, "PBEsol": 1.6}, "range_of_the_methods_in_decades": 2.3}}}, "agreement_of_the_methods": "Each of the defect's volumes and slopes has 3 methods. Of the 12 that aren't close to zero, they agree on every sign, and their range is a median 43% of the largest size.", "series_in_r²SCAN": {"hydrostatic_pressure": {"volume_change_%": [-1.5, 0.0, 1.5], "pressure_GPa": [1.5, 0.0, -1.4], "lowest_form": {"change_in_formation_energy_meV": [-80, 0, 50], "mean_distance_from_Ga_to_its_3_nearest_Si_Å": [2.362, 2.369, 2.377], "mean_distance_from_an_empty_site_of_Si_to_its_neighbours_Å": [2.228, 2.291, 2.348]}, "saddle": {"change_in_formation_energy_meV": [-193, 0, 165], "mean_distance_from_Ga_to_its_4_nearest_Si_Å": [2.374, 2.385, 2.394], "mean_distance_from_an_empty_site_of_Si_to_its_neighbours_less_any_that_has_left_its_site_Å": [2.167, 2.198, 2.24]}, "barrier_eV": [1.227, 1.339, 1.454]}, "biaxial_strain_on_(0 0 1)_unless_another_is_named": {"strain_%": [-2.0, -1.0, 0.0, 1.0, 2.0], "stress_GPa": [-3.91, -1.9, 0.0, 1.78, 3.46], "volume_change_per_unit_strain": 1.27, "lowest_form": {"plane": ["(0 1 0)", "(0 1 0)", null, "(0 0 1)", "(0 0 1)"], "change_in_formation_energy_meV": [-373, -152, 0, 3, -31], "mean_distance_from_Ga_to_its_3_nearest_Si_Å": [2.353, 2.359, 2.369, 2.375, 2.382], "mean_distance_from_an_empty_site_of_Si_to_its_neighbours_Å": [2.188, 2.236, 2.291, 2.337, 2.39]}, "saddle": {"plane": ["(0 0 1)", "(0 0 1)", null, "(1 0 0)", "(1 0 0)"], "change_in_formation_energy_meV": [-488, -203, 0, 110, 178], "mean_distance_from_Ga_to_its_4_nearest_Si_Å": [2.368, 2.375, 2.385, 2.394, 2.404], "mean_distance_from_an_empty_site_of_Si_to_its_neighbours_less_any_that_has_left_its_site_Å": [2.138, 2.168, 2.198, 2.23, 2.262]}, "barrier_eV": [1.224, 1.289, 1.339, 1.446, 1.549]}, "uniaxial_stress_along_[1 1 0]_unless_another_is_named": {"strain_%": [-1.0, 0.0, 1.0], "stress_GPa": [-1.76, 0.0, 1.69], "volume_change_per_unit_strain": 0.59, "lowest_form": {"direction": ["[1 0 -1]", null, "[1 -1 0]"], "change_in_formation_energy_meV": [-119, 0, -25], "mean_distance_from_Ga_to_its_3_nearest_Si_Å": [2.36, 2.369, 2.376], "mean_distance_from_an_empty_site_of_Si_to_its_neighbours_Å": [2.262, 2.291, 2.312]}, "saddle": {"direction": ["[1 0 -1]", null, "[0 1 1]"], "change_in_formation_energy_meV": [-152, 0, -18], "mean_distance_from_Ga_to_its_4_nearest_Si_Å": [2.382, 2.385, 2.39], "mean_distance_from_an_empty_site_of_Si_to_its_neighbours_less_any_that_has_left_its_site_Å": [2.191, 2.198, 2.216]}, "barrier_eV": [1.307, 1.339, 1.347]}}, "run_times": ["r²SCAN relaxation and search for lower states of the perfect supercell, in the DFT code (256 atoms): 158 s on 16 vCPUs (AMD EPYC).", "r²SCAN relaxation and search for lower states, in the DFT code (255 atoms): 1,176 s on 16 vCPUs (AMD EPYC).", "r²SCAN relaxations and searches for lower states under strain of the perfect supercell, in the DFT code, 7 runs (256 atoms): 170 to 340 s each on 16 vCPUs (AMD EPYC).", "r²SCAN relaxations and searches for lower states under strain, in the DFT code (255 atoms): 2,457 s on 16 vCPUs (AMD EPYC).", "r²SCAN saddle search and search for lower states, in the DFT code (255 atoms): 3,217 s on 16 vCPUs (AMD EPYC).", "r²SCAN saddle searches and searches for lower states under strain, in the DFT code (255 atoms): 8,563 s on 16 vCPUs (AMD EPYC).", "HSE06 relaxation and search for lower states of the perfect supercell, in the DFT code (256 atoms): 30 s on one H200.", "HSE06 relaxation and search for lower states, in the DFT code (255 atoms): 39 s on one H200.", "HSE06 saddle search and search for lower states, in the DFT code (255 atoms): 59 s on one H200.", "PBEsol relaxation and search for lower states of the perfect supercell, in the DFT code (256 atoms): 60 s on 16 vCPUs (AMD EPYC).", "PBEsol relaxation and search for lower states, in the DFT code (255 atoms): 170 s on 16 vCPUs (AMD EPYC).", "PBEsol saddle search and search for lower states, in the DFT code (255 atoms): 1,390 s on 16 vCPUs (AMD EPYC)."]}